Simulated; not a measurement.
{"formula": "Ni3Pt4Zn", "space_group": "I4/mmm", "property": "magnetocrystalline anisotropy and orbital moments", "method": {"name": "r²SCAN with spin–orbit coupling, in the projected form, by second variation, summed by tetrahedra", "program": "dft", "known_error": "On 20 ferromagnetic metals in our tests, given their measured structures and orders, it had the measured easy direction for 16 and the anisotropy constant within a factor of two for 10, but another order can reverse its sign. r²SCAN has no unique form for spins that can tilt. On 60 random magnets with small cells, in the DFT code but with smearing, older PAW data and coarser k-meshes, the spin–orbit part in its multicollinear form, which we trust less, differed from the projected form's by a median of 21%, and had the other sign for 6. In the projected form, second variation came within 10% of self-consistent runs for 56 of the 58 of those that had both."}, "notes": ["With so heavy an element, second variation can be a third off a self-consistent result.", "The anisotropy is for 0 K, and includes the dipolar energy. We haven't tested the orbital moments against measurements.", "An element's sites are numbered as they come in the structure.", "The remaining notes are on the crystal's structure and ground state.", "r²SCAN can give a metal moments that are too large, or that the real one lacks, and can choose the wrong order."], "structure": {"cell": {"a": 3.871, "c": 14.291}, "sites": [["Ni", "2a", 0, 0, 0], ["Ni", "4e", 0, 0, 0.2496], ["Pt", "8g", 0, 0.5, 0.127], ["Zn", "2b", 0, 0, 0.5]], "relaxed_in": "r²SCAN", "starting_structure": "a calculated one from the Alexandria database"}, "values": {"anisotropy_constant_MJ_per_m3": -8.04, "anisotropy_energy_meV_per_magnetic_atom": -1.8, "easy_plane_at_right_angles_to": "c", "direction_is_clear_of_the_k_point_error": true, "field_that_turns_it_out_of_the_plane_T": 48, "spin_magnetisation_T": 0.42, "orbital_moments_μB": {"spins along c": {"Ni1": 0.034, "Ni2": 0.059, "Pt": 0.065}, "spins along a": {"Ni1": -0.005, "Ni2": 0.032, "Pt": 0.084}}}, "ground_state": {"method": "r²SCAN", "program": "dft", "energy_above_hull_meV_per_atom": 8, "magnetic_order": "ferromagnetic"}, "notes_on_the_results": {"notes": ["Spin–orbit coupling is added to the collinear state by second variation. In r²SCAN the spin moments within atomic spheres are Ni1 0.88, Ni2 1.03, Pt 0.29 μB.", "The spins lie in the plane at right angles to c. Along c they cost 1.79 meV per magnetic atom more, so K = −8.04 MJ/m³, to within about 0.67 from the k-points and how they are summed.", "In meV per magnetic atom, the energy along a less that along c is made of −1.49 from spin–orbit coupling in second variation with smearing, −0.30 from removing the smearing and +0.00 from the dipolar fields between the atoms (without a sample's shape). Half the change in each element's spin–orbit energy is Ni +0.61, Pt −1.95, Zn +0.00. That splits what two elements cause together equally between them, and would add up to the first part if second order were exact.", "Orbital moments are means over a site's atoms, projected on orthogonalised (Löwdin) atomic orbitals, in second variation, and positive where parallel to the atom's spin.", "As a magnet it has no easy axis, and so no magnetic hardness.", "The dipolar part is summed over the spin density of the run without spin–orbit coupling. It leaves out each atom's field on itself, taking an atom to be all the points that lie nearest to it.", "In its projected form, r²SCAN sees the spin density only along the direction that is being tested, so a tilt of the spins away from that direction has no exchange field.", "The finest k-mesh has 13,824 points. The directions' energies are summed on it by tetrahedra, which have no smearing but converge more slowly with the k-mesh. The density, the spin and orbital moments and the elements' shares have a Gaussian smearing of 0.1 eV. The PAW data and the cutoff, of 627 eV, are the defaults of the DFT code."]}, "run_times": {"this_property": ["r²SCAN single point (8 atoms, 512 k-points, spin-polarised): 33 s on 4 vCPUs (Intel Xeon).", "NumPy and SciPy, dipolar sum over the spin density: 5 s on 4 vCPUs (Intel Xeon).", "r²SCAN single point with force-theorem magnetic anisotropy, continued from the converged state, 3 runs (8 atoms, 512 k-points, spin-polarised): from 76 s to 8.0 min (13,824-point k-mesh for the non-self-consistent bands) on 4 vCPUs (Intel Xeon), summing to 13 min.", "Together these used 56 vCPU-minutes."]}}